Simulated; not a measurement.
{"formula": "Co2Pd2Pt", "space_group": "Immm", "property": "Bader charges", "method": {"name": "r²SCAN, with Bader's analysis of the density", "program": "our DFT code", "known_error": "In our tests on over 100 crystals, our DFT code's and VASP's mean charges of an element differed by 0.01 e in the median, and by about 0.3 e at most, in perchlorates, where our DFT code's match a calculation with all the electrons."}, "notes": ["A Bader charge is not an oxidation state: in a salt it's usually smaller, and in an alloy it also counts how the atoms share the space.", "Our own script averages the atoms' charges, and gives any maximum of the density on a bond between two like atoms of a non-metal or metalloid to those atoms.", "Electrons between the atoms, as in an electride, count as an atom's unless the density has a maximum there.", "The values leave out spin–orbit coupling.", "The remaining notes are on the crystal's structure and ground state.", "r²SCAN puts the magnetic metals Cr, Fe and Co too low in energy beside many of their compounds, so one that has been made can seem unstable, most of all where that element is among its competing phases.", "r²SCAN can give a metal moments that are too large, or that the real one lacks, and can choose the wrong order."], "values": {"mean_charges_e": {"Co": 0.54, "Pd": -0.22, "Pt": -0.64}, "mean_basin_volumes_Å3": {"Co": 10.5, "Pd": 15.1, "Pt": 17.1}}, "structure": {"cell": {"a": 2.691, "b": 3.756, "c": 13.517}, "sites": [["Co", "4i", 0, 0, 0.4035], ["Pd", "4i", 0, 0, 0.1965], ["Pt", "2a", 0, 0, 0]], "relaxed_in": "r²SCAN", "starting_structure": "a calculated one from the Alexandria database"}, "ground_state": {"method": "r²SCAN", "program": "our DFT code", "energy_above_hull_meV_per_atom": 38, "magnetic_order": "ferromagnetic"}, "run_times": {"this_property": ["Our DFT code, r²SCAN single point with Bader charges (5 atoms, 1,280 k-points, spin-polarised): 1.9 min on 4 vCPUs (AMD EPYC)."]}}